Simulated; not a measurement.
{"formula": "VCoPt6", "space_group": "P4/mmm", "property": "electric field gradients and quadrupole couplings", "method": {"name": "r²SCAN", "program": "dft", "known_error": "These runs use the DFT code's usual PAW data, as the ground state did."}, "notes": ["The gradients are for atoms at rest. Vzz is the tensor's principal value of largest size. A coupling is the size of eQVzz/h, for the isotope's tabulated quadrupole moment Q (Stone, IAEA, INDC(NDS)-0833, 2021). A site's number counts its element's sites in the structure's order.", "Spin–orbit coupling is left out, which can move the gradients at and beside Pt. In our tests it moved some heavy elements' by next to nothing, and Bi's in Bi₂Se₃ by over half.", "The remaining notes are on the crystal's structure and ground state.", "r²SCAN can give a metal moments that are too large, or that the real one lacks, and can choose the wrong order."], "caution": "Some of these results are doubtful; see the notes after them.", "structure": {"cell": {"a": 5.495, "c": 3.866}, "sites": [["V", "1a", 0, 0, 0], ["Co", "1c", 0.5, 0.5, 0], ["Pt", "2f", 0, 0.5, 0], ["Pt", "4k", 0.2477, 0.2477, 0.5]], "relaxed_in": "r²SCAN", "starting_structure": "a calculated one from the Alexandria database"}, "values": {"sites": {"V": {"Vzz_1e21_V_per_m2": 1.73, "asymmetry": 0.97, "isotope": "51V", "quadrupole_coupling_size_MHz": 2.18, "highest_NQR_line_MHz": 0.421}, "Co": {"Vzz_1e21_V_per_m2": 4.5, "asymmetry": 0.0, "isotope": "59Co", "quadrupole_coupling_size_MHz": 45.7, "highest_NQR_line_MHz": 9.78}, "Pt1": {"Vzz_1e21_V_per_m2": 5.98, "asymmetry": 0.62, "Vzz_axis": "at right angles to c (towards a neighbouring V)"}, "Pt2": {"Vzz_1e21_V_per_m2": -5.81, "asymmetry": 0.34, "Vzz_axis": "at right angles to c"}}}, "ground_state": {"method": "r²SCAN", "program": "dft", "energy_above_hull_meV_per_atom": 0, "magnetic_order": "antiferromagnetic"}, "notes_on_the_results": {"notes": ["At Pt1, a coarser mesh of k-points changes the gradient by 7%.", "By Löwdin's projections in the DFT code, Pt1's d orbitals hold 8.97 electrons, and dxy + dx²−y² − (dxz + dyz)/2 − dz² is +0.04, with z along the axis of Vzz; Pt2's d orbitals hold 8.96 electrons, and dxy + dx²−y² − (dxz + dyz)/2 − dz² is +0.05, with z along the axis of Vzz. These counts move charge from anions to cations, so they compare only between sites with like neighbours, and to about 0.03 electron. A positive imbalance makes Vzz more positive, but uneven p orbitals, which aren't counted, often outweigh it.", "The gradient at Pt1 and Pt2 is what is left of large parts that cancel.", "At V and Co, a coarser mesh of k-points may change the gradient by up to a quarter, or by 0.04 × 10²¹ V/m² where it is small.", "We haven't compared a gradient at Pt1 and Pt2 with measurement, so the known error doesn't cover it.", "The gradients are those of the magnetic state, whose order, uneven filling of the orbitals or slight distortion can give a site a gradient or an asymmetry that the structure's symmetry forbids. Where it makes a site's atoms differ, the largest is given. Vzz runs from +0.73 to +4.50 at Co. An NQR line leaves out the hyperfine field of that order, which would split it.", "Where the asymmetry is near 1, Vzz's sign and axis say little."]}, "run_times": {"this_property": ["r²SCAN single point with electric field gradients (32 atoms, 250 k-points, spin-polarised): 92 s on 16 vCPUs (Intel Xeon).", "r²SCAN single point with electric field gradients on a coarser k-mesh as a check (32 atoms, 108 k-points, spin-polarised): 47 s on 16 vCPUs (Intel Xeon).", "r²SCAN single point (32 atoms, 200 k-points, spin-polarised): 1.9 min on 16 vCPUs (AMD EPYC).", "Together these used 67 vCPU-minutes."]}}